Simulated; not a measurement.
{"formula": "Sn(SCN)F", "space_group": "Pnma", "property": "Seebeck coefficient against doping and temperature", "of": {"carriers": "electrons"}, "method": {"name": "Boltzmann equation at a constant relaxation time, on r²SCAN's bands with spin–orbit coupling and without rVV10", "program": "The DFT code and BoltzTraP2 26.3.1", "known_error": "In our only tests with gaps over 1 eV in r²SCAN, on three oxides and TiCoSb, whose gaps reach 2.2 eV, it fell short of all 14 measured coefficients, typically by a third. Our checks add no k-points between the lines that a note describes, so a value can occasionally be off by several times what they show, above all where many bands cross near an edge, as in a supercell."}, "notes": ["Each mass is that of one parabolic band with as many electrons and the same conductivity or Seebeck coefficient.", "The values without an axis are for grains of all orientations side by side.", "While one sign of carrier conducts, the coefficient depends on how the relaxation time changes with energy, and not on its length. The second set of values has scattering in proportion to the density of states, which in doped crystals missed measurements by more, nearly always falling short, and sometimes had the wrong sign.", "The highest power factor is sought among the dopings of 10¹⁷ to 10²¹ per cm³ that give the coefficient the carriers' own sign, and leave the Fermi level within 0.5 eV of the gap.", "Doping only moves the Fermi level in the static crystal's bands, which is crude at 10²¹ per cm³. Phonon drag and polarons are left out, and whether the crystal can be so doped or so heated isn't calculated.", "The remaining notes are on the crystal's structure and ground state.", "The gap in r²SCAN+rVV10 is typically 20 to 30% too narrow, by our tests."], "values": {"net_doping_per_cm3": [1e+18, 1e+19, 1e+20, 1e+21], "seebeck_coefficient_microvolt_per_K": {"300 K": [-638, -440, -242, -57], "600 K": [-696, -498, -299, -108], "900 K": [-734, -536, -338, -146]}, "seebeck_coefficient_with_scattering_by_density_of_states_microvolt_per_K": {"300 K": [-620, -422, -228, -45], "600 K": [-677, -479, -280, -84], "900 K": [-708, -510, -311, -114]}, "seebeck_coefficient_by_axis_microvolt_per_K": {"a": {"300 K": [-645, -447, -248, -65], "600 K": [-704, -506, -308, -116], "900 K": [-742, -544, -346, -152]}, "b": {"300 K": [-633, -434, -237, -45], "600 K": [-685, -487, -288, -95], "900 K": [-720, -522, -323, -130]}, "c": {"300 K": [-618, -420, -224, -57], "600 K": [-695, -497, -300, -129], "900 K": [-760, -562, -366, -191]}}, "conductivity_over_relaxation_time_1e18_per_ohm_m_s": {"300 K": [0.029, 0.29, 2.9, 27], "600 K": [0.027, 0.27, 2.7, 25], "900 K": [0.025, 0.25, 2.5, 22]}, "conductivity_over_relaxation_time_by_axis_1e18_per_ohm_m_s": {"a": {"300 K": [0.044, 0.44, 4.5, 45], "600 K": [0.044, 0.44, 4.4, 42], "900 K": [0.042, 0.42, 4.2, 39]}, "b": {"300 K": [0.039, 0.39, 3.9, 32], "600 K": [0.034, 0.34, 3.4, 28], "900 K": [0.03, 0.29, 2.9, 25]}, "c": {"300 K": [0.0042, 0.042, 0.4, 3.2], "600 K": [0.0036, 0.036, 0.35, 3.1], "900 K": [0.0034, 0.034, 0.34, 3.3]}}, "fermi_level_above_the_conduction_band_bottom_eV": {"300 K": [-0.13, -0.07, 0.0, 0.12], "600 K": [-0.31, -0.19, -0.06, 0.11], "900 K": [-0.5, -0.32, -0.14, 0.08]}, "conductivity_mass_in_electron_masses": {"300 K": [0.96, 0.96, 0.96, 1.1], "600 K": [1.0, 1.0, 1.0, 1.1], "900 K": [1.1, 1.1, 1.1, 1.3]}, "seebeck_mass_in_electron_masses": {"300 K": [3.1, 3.1, 3.0, 1.9], "600 K": [2.4, 2.4, 2.4, 2.0], "900 K": [2.2, 2.1, 2.1, 2.0]}, "highest_power_factor_over_relaxation_time_1e10_W_per_m_K2_s": {"300 K": 20, "600 K": 35, "900 K": 49}, "doping_at_that_power_factor_per_cm3": {"300 K": 2e+20, "600 K": 4e+20, "900 K": 7e+20}, "seebeck_coefficient_at_that_power_factor_microvolt_per_K": {"300 K": -170, "600 K": -175, "900 K": -173}, "gap_of_these_bands_eV": 2.97}, "structure": {"cell": {"a": 7.601, "b": 4.292, "c": 11.903}, "sites": [["Sn", "4c", 0.1329, 0.25, 0.1013], ["C", "4c", 0.4314, 0.25, 0.8929], ["N", "4c", 0.3145, 0.25, 0.9575], ["S", "4c", 0.0862, 0.25, 0.7002], ["F", "4c", 0.4215, 0.25, 0.5272]], "relaxed_in": "r²SCAN+rVV10", "starting_structure": "a calculated one from the Materials Project"}, "ground_state": {"method": "r²SCAN+rVV10", "program": "dft", "energy_above_hull_meV_per_atom": 247, "magnetic_order": "none"}, "notes_on_the_results": {"notes": ["The bands have a gap of 2.97 eV, against a gap of 2.99 eV without spin–orbit coupling.", "Within 0.3 eV of their bottom, the conduction bands have minima at a point near k = (0.44, 0.39, 0) (2 valleys), at a point near k = (0.5, 0.36, 0.5) (2 valleys, 0.02 eV higher), at the zone-boundary point k = (0.5, 0.5, 0) (one valley, 0.15 eV higher) and at Γ (one valley, 0.23 eV higher). Here k is in the reciprocal axes of the conventional cell. Valleys with a barrier of under 15 meV between them count as one. Where two bands cross, the interpolation can make the crossing look like a valley.", "The sums count the calculated bands' states within 1.2 eV of the band edges, with BoltzTraP2's limit on the Fermi function's argument (fd._FD_XMAX) set to 60. For the second set, our script finds the mean squared velocity at each energy in bins of 0.005 meV, on up to eight randomly shifted k-meshes.", "BoltzTraP2 interpolated the bands from 403 k-points that symmetry leaves distinct, and misses further points near the edges by about 3 meV. The crystal's lattice planes lie up to 11.9 Å apart, so each k-point near a band edge was put on a line of 12 across the zone, at right angles to those planes. As a check, the sums were repeated with lines of half as many, and with a Fourier series that is smoother from one line to the next, each time with other random shifts. That changes the given tables of Seebeck coefficients and conductivities by 3% or less, with a coefficient's size taken as at least 86 μV/K and at most 500."]}, "run_times": {"this_property": ["r²SCAN single point, 2 runs (20 atoms): 13 s (30 k-points) and 24 s (120 k-points) on 4 vCPUs (AMD EPYC).", "r²SCAN single point with band energies, 2 runs (20 atoms, 30 k-points): 9 s (bands at 27 k-points) and 11 s (bands at 67 k-points) on 16 vCPUs (AMD EPYC).", "r²SCAN single point with band energies (20 atoms, 30 k-points, bands at 10 k-points): 15 s on 4 vCPUs (AMD EPYC).", "r²SCAN+SOC single point with band energies, 3 runs (20 atoms, 30 k-points): from 24 s (bands at 30 k-points) to 71 s (bands at 150 k-points) on 16 vCPUs (AMD EPYC), summing to 2.1 min.", "r²SCAN+SOC single point with band energies (20 atoms, 30 k-points, bands at 182 k-points): 1.7 min on 16 vCPUs (Intel Xeon).", "BoltzTraP2, band interpolation and Boltzmann transport, 3 runs (20 atoms, 14 bands): from 15 s (403 irreducible k-points) to 18 s (280 irreducible k-points) on 4 vCPUs (Intel Xeon), summing to 50 s.", "BoltzTraP2, band interpolation and search for valleys (20 atoms, 14 bands, 227 irreducible k-points): 2 s on 4 vCPUs (Intel Xeon).", "Together these used 74 vCPU-minutes."]}}